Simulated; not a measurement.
{"formula": "Zn(VO)2(PO4)2", "space_group": "Fdd2", "property": "Bader charges", "method": {"name": "r²SCAN+U (U = 1 eV on V), with Bader's analysis of the density", "program": "our DFT code", "known_error": "In our tests on over 100 crystals, our DFT code's and VASP's mean charges of an element differed by 0.01 e in the median, and by about 0.3 e at most, in perchlorates, where our DFT code's match a calculation with all the electrons."}, "notes": ["Sites are numbered by element in the order of the structure's list, and are given only where an element's atoms differ by 0.05 e or more.", "A Bader charge is not an oxidation state: in a salt it's usually smaller, and in an alloy it also counts how the atoms share the space.", "Our own script averages the atoms' charges, and gives any maximum of the density on a bond between two like atoms of a non-metal or metalloid to those atoms.", "The remaining notes are on the crystal's structure and ground state.", "r²SCAN+U can choose the wrong magnetic order, or give one to a crystal that really has none.", "A U can give moments to a compound with one d electron that really has none, as it does the metal SrVO₃, and VO₂, whose ions really pair."], "caution": "The crystal's structure or ground state is in some doubt; see the notes after the results.", "values": {"mean_charges_e": {"Zn": 1.47, "V": 2.23, "P": 3.88, "O": -1.37}, "charges_of_unlike_sites_e": {"O1": -0.92, "O2": -1.5, "O3": -1.48, "O4": -1.48, "O5": -1.46}, "mean_basin_volumes_Å3": {"Zn": 10.6, "V": 7.1, "P": 2.7, "O": 12.7}}, "structure": {"cell": {"a": 11.126, "b": 15.916, "c": 7.129}, "sites": [["Zn", "8a", 0, 0, 0], ["V", "16b", 0.1091, 0.115, 0.6254], ["P", "16b", 0.0056, 0.2927, 0.5087], ["O", "16b", 0.0091, 0.4185, 1.0098], ["O", "16b", 0.0082, 0.1401, 0.8566], ["O", "16b", 0.0194, 0.339, 0.6935], ["O", "16b", 0.1136, 0.2339, 0.4686], ["O", "16b", 0.1103, 0.2625, 0.0299]], "relaxed_in": "r²SCAN+U (U = 1 eV on V)", "starting_structure": "a calculated one from the Alexandria database"}, "ground_state": {"method": "r²SCAN+U", "program": "our DFT code", "energy_above_hull_meV_per_atom": 54, "magnetic_order": "ferromagnetic", "kind_of_order_is_decided_in_this_method": false}, "notes_on_the_results": {"notes": ["The remaining notes are on the crystal's structure and ground state.", "The magnetic order is undecided, since the lowest states are too close to rank with confidence."]}, "run_times": {"this_property": ["Our DFT code, r²SCAN+U single point with Bader charges (30 atoms, 135 k-points, spin-polarised): 68 s on 16 vCPUs (AMD EPYC)."]}}